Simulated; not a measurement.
{"reaction": "[V(NMe2)4]2 → 2 V(NMe2)4", "what": "Splitting the dimer of tetrakis(dimethylamido)vanadium, in the gas", "ligands": {"NMe2": "dimethylamido"}, "about": "Each species is calculated as one uncharged molecule in vacuum, in its lowest form found, whatever its form in a real solid, liquid or vapour. Molecules are chosen to fill series, and some have never been made.", "series": ["Splitting the dimer of M(NMe2)4, in the gas", "Splitting the dimer of VZ4, in the gas"], "method": {"program": "The DFT code, in Gaussian basis sets, with all electrons and scalar relativity (X2C).", "structures": "Shapes, conformers and spins were searched with the learned potential OrbMol-v2. The lowest few of each spin were then relaxed in PBE0-D3(BJ), which also gave the harmonic vibrations. That used x2c-TZVPPall on C and H, and the energies' basis on other atoms.", "energies": "Single points on those structures, each with a search for lower electronic states, in x2c-TZVPPall (quadruple zeta from K on) with added diffuse functions, and with no counterpoise correction. Open shells are unrestricted, and so is a singlet where that lowers it. Each species has the spin that is lowest in ωB97M-V, which is the main method. ωB97M(2) is a double hybrid. Its second-order term can fail badly for a partly filled d shell, above all in the first row.", "thermal_terms": "An ideal gas at 1 bar, of rigid rotors with PBE0-D3(BJ)'s unscaled harmonic vibrations. The entropy of modes under about 100 cm⁻¹ is damped by Grimme's formula. Only one conformer counts, so entropies and free energies of floppy molecules are rough. All the methods share these terms, and the spin–orbit shift.", "charges_and_bond_orders": "Intrinsic charges and spin populations come from the DFT code's own form of intrinsic atomic orbitals, and bond orders are Wiberg–Mayer indices in similar orbitals.", "spin_orbit_coupling": "Only degenerate radicals' first-order lowering is counted, from their PBE0 orbitals, or for a free atom from the DFT code's built-in PBE atom."}, "check_against_measurements": "This reaction counts as unchecked, as the check had too few cases like it. On 20 measured enthalpies of splitting dimers (halides of Li, Na, K, Al, Ga, In, Sn and Fe, and Al2Me6), ωB97M-V is off by a mean of 5 kJ/mol (3.1%), and passes the marks that were set beforehand.", "check_of_the_search": "Of 139 random reactions that were searched again, with 2.5 times the effort and other random starts, 0 of 263 species and 2 of 32 saddles came out over 4 kJ/mol lower. The largest fall in a barrier was 41 kJ/mol (13%). The reaction enthalpies moved by a mean of 0.1 kJ/mol (0.04%). That leaves out 1 whose repeat hadn't ended.", "doubts": ["Some of these results are doubtful; see the notes after them."], "products_less_reactants": {"enthalpy_at_298_K_kJ_per_mol": {"ωB97M-V": 20.2, "PBE0-D3(BJ)": 19.5, "r²SCAN-D4": 16.1, "ωB97M(2)": 19.1}, "agreement": "The 4 values agree on its sign. They span 4 kJ/mol, or 21% of ωB97M-V's.", "its_parts_kJ_per_mol": {"ωB97M-V electronic energy": 26.8, "spin–orbit shift": 0.0, "PBE0-D3(BJ) zero-point energy": -4.5, "heating to 298 K": -2.1}, "PBE0-D3(BJ)_entropy_at_298_K_J_per_mol_K": 172, "ωB97M-V_Gibbs_energy_at_1_bar_kJ_per_mol": {"298 K": -31, "500 K": -69, "700 K": -106}, "D3(BJ)_dispersion's_part_of_PBE0's_value_kJ_per_mol": 31.1}, "ceilings_on_the_rate": {"method": "A rough ceiling, as no path was searched: the equilibrium constant, times the rate at which the two products would rejoin if every collision of hard spheres 5 Å across did so, and at most kT/h. A barrier to rejoining, a change of spin or the need to line up makes the real rate lower, perhaps by powers of ten. It's the forward rate alone, in the high-pressure limit, so a small molecule at a reactor's pressure can be far slower, and a surface far faster. The rates aren't checked against measurements, and an error of 10 kJ/mol changes one 8-fold at 300 °C. The methods share their entropies, whose error can be tenfold too, and isn't in the spread.", "200 °C": "In every method it's at the cap that kT/h sets, 10^13.0 per s, so the energies don't limit it.", "300 °C": "In every method it's at the cap that kT/h sets, 10^13.1 per s, so the energies don't limit it.", "400 °C": "In every method it's at the cap that kT/h sets, 10^13.1 per s, so the energies don't limit it."}, "species": [{"species": "[V(NMe2)4]2", "name": "tetrakis(dimethylamido)vanadium dimer", "formula": "C16H48N8V2", "spin": "triplet", "⟨S²⟩_in_ωB97M-V": 2.032, "spins_tried": ["singlet", "triplet"], "electronic_energies_of_other_low_spins_over_this_one_kJ_per_mol": {"broken-symmetry singlet (a mixture of spins, with ⟨S²⟩ = 1.03 in ωB97M-V)": {"ωB97M-V": 0.0, "PBE0-D3(BJ)": 0.0, "r²SCAN-D4": 0.0, "ωB97M(2)": 0.0}}, "starts_relaxed": {"by the learned potential": 86, "by DFT, until clearly higher": 6}, "in_PBE0-D3(BJ)": {"bonds_to_the_centre": [{"ligand": "NMe2", "count": 8, "distances_Å": {"V–N": 1.86}, "bond_order": 0.93, "relaxed_force_constant_N_per_m": 318, "ligand's_intrinsic_charge_e": -0.32}], "angles_degrees": {"N–V–N": [108, 109, 111, 113]}, "distance_between_the_centres_Å": 6.23, "bond_order_between_the_centres": 0.0, "centre's_charge_e": {"intrinsic": 1.28, "Bader": 1.95}, "centre's_intrinsic_spin_population": 1.18, "dipole_moment_D": 0.09, "highest_filled_level_eV": -5.63, "orbital_gap_eV": 4.92, "zero_point_energy_kJ_per_mol": 1722.4, "entropy_at_298_K_J_per_mol_K": 1006, "strongest_harmonic_infrared_bands_[cm⁻¹,km/mol]": [[604, 312], [994, 1028], [2972, 1235], [2975, 565], [3006, 514]], "atoms_Å": "V 0.000 0.000 0.000; C -0.191 -2.815 -0.659; N -0.876 -1.627 -0.216; C -2.307 -1.776 -0.257; H -0.426 -3.672 -0.012; H -0.476 -3.095 -1.683; H 0.890 -2.666 -0.640; H -2.670 -2.020 -1.265; H -2.799 -0.856 0.058; H -2.638 -2.585 0.411; C 2.725 0.630 0.755; N 1.656 -0.336 0.775; C 1.855 -1.342 1.787; H 3.686 0.153 0.514; H 2.535 1.401 0.007; H 2.847 1.127 1.729; H 1.947 -0.901 2.790; H 2.776 -1.913 1.600; H 1.021 -2.044 1.802; C -0.863 2.513 1.169; N -1.029 1.083 1.104; C -1.726 0.571 2.256; H -0.334 2.823 2.082; H -1.835 3.026 1.169; H -0.292 2.875 0.312; H -1.221 0.844 3.194; H -2.749 0.970 2.312; H -1.793 -0.517 2.216; C -0.725 1.712 -2.237; N 0.283 0.902 -1.602; C 1.382 0.603 -2.485; H -1.505 1.978 -1.523; H -1.207 1.200 -3.081; H -0.292 2.646 -2.624; H 2.112 -0.036 -1.988; H 1.052 0.089 -3.399; H 1.895 1.523 -2.801; V -4.065 -0.403 -4.705; C -4.475 0.741 -2.046; N -4.349 0.953 -3.465; C -4.163 2.344 -3.792; H -3.599 1.105 -1.492; H -5.354 1.268 -1.645; H -4.590 -0.320 -1.824; H -5.025 2.946 -3.470; H -4.047 2.474 -4.869; H -3.273 2.766 -3.303; C -5.961 0.927 -6.457; N -4.748 0.158 -6.340; C -4.388 -0.475 -7.583; H -6.807 0.310 -6.792; H -6.229 1.372 -5.498; H -5.845 1.740 -7.187; H -4.191 0.272 -8.365; H -5.189 -1.131 -7.956; H -3.488 -1.079 -7.461; C -4.627 -3.250 -4.610; N -4.944 -1.932 -4.120; C -6.246 -1.886 -3.505; H -5.381 -3.613 -5.324; H -4.583 -3.979 -3.788; H -3.660 -3.252 -5.114; H -7.035 -2.227 -4.191; H -6.288 -2.534 -2.617; H -6.490 -0.871 -3.191; C -1.394 -0.061 -5.801; N -2.267 -0.819 -4.941; C -1.539 -1.694 -4.058; H -1.970 0.614 -6.435; H -0.810 -0.725 -6.455; H -0.674 0.544 -5.232; H -2.229 -2.303 -3.472; H -0.890 -2.376 -4.626; H -0.901 -1.145 -3.353"}}, {"species": "V(NMe2)4", "name": "tetrakis(dimethylamido)vanadium", "formula": "C8H24N4V", "spin": "doublet", "⟨S²⟩_in_ωB97M-V": 0.766, "starts_relaxed": {"by the learned potential": 32, "by DFT, until clearly higher": 1}, "in_PBE0-D3(BJ)": {"bonds_to_the_centre": [{"ligand": "NMe2", "count": 4, "distances_Å": {"V–N": 1.858}, "bond_order": 0.93, "relaxed_force_constant_N_per_m": 320, "ligand's_intrinsic_charge_e": -0.32}], "angles_degrees": {"N–V–N": [109, 111]}, "centre's_charge_e": {"intrinsic": 1.29, "Bader": 1.95}, "centre's_intrinsic_spin_population": 1.18, "dipole_moment_D": 0.01, "highest_filled_level_eV": -5.72, "orbital_gap_eV": 5.02, "zero_point_energy_kJ_per_mol": 858.9, "entropy_at_298_K_J_per_mol_K": 589, "strongest_harmonic_infrared_bands_[cm⁻¹,km/mol]": [[604, 185], [990, 321], [998, 235], [2970, 964], [3004, 381]], "atoms_Å": "V 0.000 0.000 0.000; C 1.621 2.334 0.573; N 0.350 1.675 0.724; C -0.426 2.230 1.804; H 2.220 2.288 1.495; H 1.490 3.397 0.326; H 2.202 1.872 -0.227; H -1.367 1.691 1.919; H -0.661 3.288 1.620; H 0.112 2.180 2.763; C 0.068 -1.813 2.261; N 0.716 -1.347 1.061; C 2.109 -1.711 1.020; H -0.976 -1.498 2.282; H 0.556 -1.427 3.168; H 0.091 -2.911 2.324; H 2.233 -2.804 1.022; H 2.581 -1.321 0.117; H 2.661 -1.322 1.887; C 0.768 1.012 -2.608; N 0.774 -0.095 -1.687; C 1.033 -1.349 -2.346; H 0.024 0.878 -3.407; H 0.539 1.944 -2.089; H 1.747 1.128 -3.095; H 0.298 -1.557 -3.138; H 0.999 -2.174 -1.632; H 2.026 -1.352 -2.819; C -2.737 0.824 -0.493; N -1.841 -0.234 -0.104; C -2.447 -1.534 -0.233; H -2.243 1.794 -0.417; H -3.627 0.847 0.151; H -3.090 0.705 -1.528; H -1.738 -2.318 0.036; H -2.791 -1.727 -1.260; H -3.323 -1.630 0.424"}}], "notes_on_the_results": {"doubts": ["In ωB97M-V the broken-symmetry singlet (a mixture of spins, with ⟨S²⟩ = 1.03 in ωB97M-V) of [V(NMe2)4]2 is only 0 kJ/mol higher, which is too little to be sure of its spin."], "remarks": ["The lowest dimer found is a loose pair, with no bonded bridge."]}, "run_times": ["search over shapes, conformers and spins, with the learned potential OrbMol-v2, 2 runs (37 to 74 atoms): 263 to 3,946 s each on 4 vCPUs (AMD EPYC).", "PBE0-D3(BJ) relaxations and vibrations, in the DFT code (74 atoms): 1,048 s on one H200.", "single points in four functionals, with PBE0's charges and bond orders, in the DFT code, 2 runs (74 atoms): 115 to 119 s each on one H200.", "PBE0-D3(BJ) relaxations and vibrations, in the DFT code (37 atoms): 437 s on 16 vCPUs (AMD EPYC).", "single points in four functionals, with PBE0's charges and bond orders, in the DFT code (37 atoms): 321 s on 16 vCPUs (AMD EPYC)."]}